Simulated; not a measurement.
{"formula": "Ti2CoIr2CuGa2", "space_group": "P-4m2", "property": "magnetocrystalline anisotropy and orbital moments", "method": {"name": "r²SCAN with spin–orbit coupling, in the projected form, by second variation, summed by tetrahedra", "program": "dft", "known_error": "On 20 ferromagnetic metals in our tests, given their measured structures and orders, it had the measured easy direction for 16 and the anisotropy constant within a factor of two for 10, but another order can reverse its sign. r²SCAN has no unique form for spins that can tilt. On 60 random magnets with small cells, in the DFT code but with smearing, older PAW data and coarser k-meshes, the spin–orbit part in its multicollinear form, which we trust less, differed from the projected form's by a median of 21%, and had the other sign for 6. In the projected form, second variation came within 10% of self-consistent runs for 56 of the 58 of those that had both."}, "notes": ["In the calculated order, spins are opposed in all of the Co–Co pairs at 4.27 Å and in none at 6.04 Å. The real crystal's pattern can be another.", "With so heavy an element, second variation can be a third off a self-consistent result.", "The anisotropy is for 0 K, and includes the dipolar energy. We haven't tested the orbital moments against measurements.", "An element's sites are numbered as they come in the structure.", "The remaining notes are on the crystal's structure and ground state.", "r²SCAN puts the magnetic metals Cr, Fe and Co too low in energy beside many of their compounds, so one that has been made can seem unstable, most of all where that element is among its competing phases.", "r²SCAN can give a metal moments that are too large, or that the real one lacks, and can choose the wrong order."], "values": {"anisotropy_constant_MJ_per_m3": -0.3, "anisotropy_energy_meV_per_magnetic_atom": -0.2, "easy_plane_at_right_angles_to": "c", "direction_is_clear_of_the_k_point_error": true, "orbital_moments_μB": {"spins along c": {"Co": 0.036, "Ir2": 0.01}, "spins along a": {"Co": 0.036, "Ir2": 0.018}}}, "structure": {"cell": {"a": 4.266, "c": 6.047}, "sites": [["Ti", "2g", 0, 0.5, 0.2458], ["Co", "1a", 0, 0, 0], ["Ir", "1b", 0.5, 0.5, 0], ["Ir", "1d", 0, 0, 0.5], ["Cu", "1c", 0.5, 0.5, 0.5], ["Ga", "2g", 0, 0.5, 0.7512]], "relaxed_in": "r²SCAN", "starting_structure": "a calculated one from the Open Quantum Materials Database"}, "ground_state": {"method": "r²SCAN", "program": "dft", "energy_above_hull_meV_per_atom": 26, "magnetic_order": "antiferromagnetic"}, "notes_on_the_results": {"notes": ["Spin–orbit coupling is added to the collinear state by second variation. In r²SCAN the spin moments within atomic spheres are Co ±1.58, Ir2 ±0.10 μB.", "The spins lie in the plane at right angles to c. Along c they cost 0.204 meV per magnetic atom more, so K = −0.297 MJ/m³, to within about 0.051 from the k-points and how they are summed.", "In meV per magnetic atom, the energy along a less that along c is made of −0.213 from spin–orbit coupling in second variation with smearing, +0.004 from removing the smearing and +0.004 from the dipolar fields between the atoms (without a sample's shape). Half the change in each element's spin–orbit energy is Ti +0.041, Co +0.036, Ir −0.284, Cu −0.009, Ga −0.018. That splits what two elements cause together equally between them, and would add up to the first part if second order were exact.", "Orbital moments are means over a site's atoms, projected on orthogonalised (Löwdin) atomic orbitals, in second variation, and positive where parallel to the atom's spin.", "The dipolar part is summed over the spin density of the run without spin–orbit coupling. It leaves out each atom's field on itself, taking an atom to be all the points that lie nearest to it.", "In its projected form, r²SCAN sees the spin density only along the direction that is being tested, so a tilt of the spins away from that direction has no exchange field.", "The finest k-mesh has 1,728 points. The directions' energies are summed on it by tetrahedra, which have no smearing but converge more slowly with the k-mesh. The density, the spin and orbital moments and the elements' shares have a Gaussian smearing of 0.1 eV. The PAW data and the cutoff, of 627 eV, are the defaults of the DFT code."]}, "run_times": {"this_property": ["r²SCAN single point (16 atoms, 216 k-points, spin-polarised): 62 s on 8 vCPUs (Intel Xeon).", "NumPy and SciPy, dipolar sum over the spin density: 9 s on 8 vCPUs (Intel Xeon).", "r²SCAN single point with force-theorem magnetic anisotropy, continued from the converged state (16 atoms, 216 k-points, 1,728-point k-mesh for the non-self-consistent bands, spin-polarised): 16 min on 8 vCPUs (Intel Xeon).", "Together these used 2.3 vCPU-hours."]}}